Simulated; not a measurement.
{"formula": "BaAg2ZrF8", "space_group": "P2/m", "property": "lattice thermal conductivity", "of": {"temperature_K": 300}, "method": {"name": "harmonic phonons by finite displacements in r²SCAN", "program": "Our DFT code for the forces and phonopy 4.13 for the interpolation, with our own scripts for the force constants and sums", "known_error": "In our tests of r²SCAN, 11 of 136 crystals with a measured structure had an imaginary mode, and in 7 crystals whose lowest mode was at 20i to 73i cm⁻¹, VASP's lay within 9 cm⁻¹ of it."}, "notes": ["Wavevectors q are in the reciprocal axes of the conventional cell.", "The remaining notes are on the crystal's structure and ground state.", "r²SCAN puts Cu's and Ag's filled d levels too high, so such a compound's gap is typically 1 to 2 eV too narrow, and can close."], "caution": "Some of these results are doubtful; see the notes after them.", "values": {"conductivity_W_per_m_K": null}, "structure": {"cell": {"a": 4.416, "b": 7.892, "c": 5.602, "beta": 95.54}, "sites": [["Ag", "2i", 0, 0.247, 0], ["Ba", "1g", 0.5, 0, 0.5], ["Zr", "1h", 0.5, 0.5, 0.5], ["F", "2m", 0.0205, 0, 0.7549], ["F", "2n", 0.1058, 0.5, 0.284], ["F", "4o", 0.399, 0.3045, 0.7149]], "relaxed_in": "r²SCAN", "starting_structure": "a calculated one from the Alexandria database"}, "ground_state": {"method": "r²SCAN", "program": "our DFT code", "energy_above_hull_meV_per_atom": 98, "magnetic_order": "none"}, "notes_on_the_results": {"notes": ["No conductivity was calculated, since the Boltzmann equation needs every phonon to be real.", "There are imaginary modes at 8 of the 8 wavevectors that were calculated. The lowest calculated mode is 105i cm⁻¹ at q = (0, 1/2, 0). It has 79% of its kinetic energy on F and 21% on Zr. F moves furthest. So the crystal would distort at 0 K, unless zero-point motion prevents it. Heat can make such a structure stable, which harmonic phonons can't show."]}, "run_times": {"this_property": ["Our DFT code, r²SCAN single point, 27 runs (12 atoms, 96 k-points): 22 to 39 s each on 4 vCPUs (Intel Xeon), summing to 14 min.", "Our DFT code, r²SCAN single point, 77 runs (24 atoms, 48 k-points): 7 to 47 s each on 16 vCPUs, summing to 20 min.", "Our DFT code, r²SCAN DFPT permittivity and Born charges with their ground state (12 atoms, 84 k-points, further k-points of its own for the field's response): 11 s on 16 vCPUs (AMD EPYC).", "phonopy, phonon spectrum and thermal properties from given force constants (12 atoms): 4 s on 4 vCPUs (AMD EPYC).", "phonopy, phonon density of states from given force constants (12 atoms): 3 s on 4 vCPUs (AMD EPYC).", "Together these used 6.5 vCPU-hours."]}}